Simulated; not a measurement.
{"material": "amorphous SiO₂/largely crystalline HfO₂ with an oxide layer of 75% Mg and 25% Pr", "family": "dipole layers between amorphous silica and largely crystalline hafnia", "design": {"dopant": "Mg", "codopant": "Pr", "share": 25}, "added_cations_1e14_per_cm2": {"Mg": 5.44, "Pr": 1.81}, "method": "Learned potentials made this structure. NEP89 quenched the two films, and PET-MAD relaxed them, and then, with every mass set to 25 u, melted the middle of the stack at 5000 K, held it at 3200 K for 4.5 ps, cooled it to 1400 K in 9 ps and then to 100 K, and relaxed it. r²SCAN in our DFT code at 500 eV (PAW, Γ point, dipole correction) then relaxed it for up to 12 steps, towards 0.12 eV/Å. Atoms tagged 0 stayed where the potentials put them, and those tagged 2 moved as one body. The undoped stacks' and crystalline oxides' values were calculated beforehand in our DFT code, with the same PAW files. A threshold shift is the vacuum step of a blank, which is the same stack with a layer of HfO₂, less this stack's. The learned potential is poor for open 4f shells, so it melted La in place of Pr, and only the DFT relaxation tells the two apart. There Pr is trivalent, with its 4f electrons held in the core, so their levels are left out of the gap.", "check_against_measurements": "This method missed its check: for six elements, differences between mean shifts were 0.32 V off, where 0.25 was allowed and predicting no change gives 0.44. That supports a large change's direction, and not its size. The other quantities are unchecked. No measured shift was compared for Pr.", "limits": "There is no silicon channel, gate metal or fixed charge, and the layer was put at the interface by hand. The potentials have no explicit long-range electrostatics. PET-MAD's energies favour large dipoles more than r²SCAN's do, so it probably exaggerates differences between layers. The slab's free faces can set its gap. The melt's height is fixed by an assumed volume for each oxide, which the added thickness mostly repeats.", "note": "This is one small glass. Its step scatters from glass to glass by 0.6 to 1.2 V, depending on the layer, so only the mean of many is a prediction. A state's shares are as our DFT code divides it among the atoms, and another division would give other shares.", "caution": "Some of these results are doubtful; see the notes after them.", "zero_of_the_shifts": "The blank only adds HfO₂ to HfO₂, which should shift nothing, yet its vacuum step lies 0.26 ± 0.05 V from that of the stack with no layer, for an unknown cause. So the zero of these shifts is unsure by about that much, and those from the blank were mostly more negative than the measured ones.", "threshold_shift_of_all_cells_V": {"mean": -0.412, "standard_error": 0.072, "cells": 128, "mean_from_the_stack_with_no_layer": -0.147}, "r2SCAN": {"vacuum_step_hafnia_less_silica_eV": -1.25, "slab_gap_eV": 4.278, "highest_filled_state_shares": {"O": 0.95, "Si": 0.03, "Hf": 0.02, "Mg": 0.0, "Pr": 0.0}, "lowest_empty_state_shares": {"O": 0.4, "Si": 0.0, "Hf": 0.6, "Mg": 0.0, "Pr": 0.0}, "threshold_shift_V": -0.373, "largest_force_left_eV_per_angstrom": 0.172, "dopants": {"Mg": {"effective_coordination_number": 4.31, "oxygen_bond_angstrom": 2.025, "share_of_its_oxygens_on_Si": 0.42, "share_of_its_oxygens_on_Hf": 0.75}, "Pr": {"effective_coordination_number": 6.1, "oxygen_bond_angstrom": 2.441, "share_of_its_oxygens_on_Si": 0.31, "share_of_its_oxygens_on_Hf": 0.69}}, "Si_O_Si_bridges": 43, "oxygens_on_one_Si": 10, "O_O_bonds": 0}, "structure_from_the_learned_potentials": {"cell_angstrom": [10.5, 10.5, 28.0], "elements": "O Si O Si O O O Si Si Si Si O O O O O O O Si O O O O O O O O Si Si O O O Si Si Si Si O O O O O Si O Si Si O O Si O O O Si Si Si O O Si O O O O O O O O O O Si Si O O Si O O O O Hf O Hf O Hf O O O O O O O Hf O O O O Hf O Hf Hf Hf Hf Hf O O O O O O O O Hf Hf O O O O O O O O Hf Hf O O Hf O Hf O O Hf O Hf O Hf O O Hf O Hf O Hf Hf O Hf O O O O O Mg O Mg O Mg Pr O Mg O O Mg O Mg Pr", "tags": "11100011011101111000110011011101001011001111000111100000000100000100000112211211111112122112122122112222121111211122211212222222211211212212112211111111111111111", "positions_angstrom": [[6.48, 6.548, 12.436], [4.51, 3.953, 15.525], [6.454, 2.547, 9.811], [8.991, 2.382, 6.416], [5.299, 9.043, 7.316], [9.316, 6.219, 5.33], [2.064, 0.394, 10.601], [9.554, 1.438, 11.565], [4.609, 7.704, 7.898], [1.395, 3.641, 11.283], [5.409, 2.475, 11.052], [1.923, 7.005, 10.236], [9.418, 9.768, 7.678], [8.383, 4.876, 12.004], [7.066, 5.541, 9.898], [2.542, 3.461, 12.421], [4.01, 5.384, 9.736], [3.86, 3.095, 8.204], [1.38, 1.75, 6.775], [6.755, 5.609, 5.323], [0.258, 2.486, 11.209], [4.432, 7.823, 9.525], [10.026, 8.776, 5.329], [5.055, 3.831, 6.064], [5.653, 4.095, 11.647], [8.64, 1.214, 10.222], [8.08, 2.36, 7.77], [3.542, 6.805, 10.44], [9.732, 5.573, 11.437], [10.047, 7.16, 11.816], [10.437, 7.407, 7.528], [5.7, 1.51, 12.248], [5.292, 5.45, 5.996], [2.692, 6.386, 6.347], [2.906, 1.194, 9.492], [8.342, 5.941, 8.956], [3.802, 6.656, 12.008], [9.667, 5.552, 9.804], [0.071, 2.704, 6.689], [8.96, 0.892, 5.712], [1.948, 3.946, 9.784], [1.511, 10.427, 12.032], [0.583, 4.89, 11.908], [0.791, 7.904, 10.974], [9.948, 10.167, 6.18], [8.339, 5.241, 7.515], [8.464, 3.611, 5.497], [7.508, 1.569, 9.08], [8.801, 1.751, 12.964], [1.595, 8.792, 12.065], [5.461, 2.65, 15.208], [4.161, 2.634, 6.682], [5.199, 0.071, 7.83], [8.218, 5.172, 5.896], [0.951, 0.298, 6.177], [2.693, 2.35, 6.01], [10.4, 7.28, 5.897], [2.547, 5.174, 7.44], [3.906, 0.121, 8.809], [10.478, 8.712, 9.833], [8.208, 7.57, 8.797], [5.4, 6.366, 7.363], [3.919, 6.022, 5.313], [6.625, 0.3, 8.538], [1.715, 1.569, 8.339], [3.907, 2.156, 10.442], [4.995, 1.237, 6.704], [9.597, 8.398, 8.528], [3.162, 4.442, 8.768], [3.12, 7.67, 7.241], [1.366, 6.71, 5.496], [6.845, 5.307, 11.504], [8.155, 5.1, 16.736], [1.742, 9.719, 22.682], [1.744, 6.222, 22.687], [0.15, 7.844, 16.989], [6.511, 2.374, 17.166], [1.741, 2.719, 22.683], [6.454, 9.615, 16.41], [10.311, 9.841, 14.988], [4.006, 0.831, 18.554], [2.912, 3.513, 15.66], [5.394, 2.505, 18.904], [4.532, 5.116, 14.397], [8.177, 2.64, 15.66], [4.148, 4.472, 20.673], [0.095, 6.191, 19.046], [9.397, 4.477, 20.672], [2.893, 7.97, 22.258], [2.705, 9.635, 18.177], [10.375, 1.108, 16.927], [9.401, 7.969, 20.674], [5.19, 9.828, 14.614], [2.89, 0.97, 22.256], [6.668, 0.972, 20.87], [1.215, 9.608, 16.54], [0.307, 9.72, 21.153], [5.558, 6.221, 21.158], [3.964, 7.961, 18.539], [9.386, 7.898, 18.594], [9.394, 0.976, 20.67], [1.422, 4.472, 20.868], [9.434, 9.724, 22.621], [9.432, 2.724, 22.623], [0.244, 4.466, 16.948], [9.435, 6.221, 22.629], [10.168, 9.773, 18.965], [8.044, 2.929, 18.482], [9.337, 1.131, 14.861], [9.238, 4.567, 18.57], [6.672, 4.473, 20.867], [7.588, 0.596, 17.539], [0.076, 2.758, 18.964], [5.416, 6.339, 18.982], [4.144, 0.971, 20.673], [6.995, 6.221, 22.686], [4.185, 9.722, 22.631], [2.242, 0.946, 16.024], [9.438, 4.299, 15.366], [8.139, 0.972, 22.255], [5.182, 0.729, 16.918], [4.185, 6.219, 22.626], [8.144, 7.97, 22.257], [1.427, 7.971, 20.867], [2.89, 4.469, 22.257], [6.991, 2.723, 22.684], [6.675, 7.97, 20.869], [5.554, 2.722, 21.157], [6.993, 9.72, 22.684], [9.23, 1.152, 18.583], [10.379, 0.09, 11.992], [5.555, 9.72, 21.158], [0.278, 2.76, 14.852], [8.071, 6.238, 18.901], [0.305, 2.722, 21.154], [7.702, 8.368, 17.601], [8.142, 4.472, 22.256], [1.419, 0.971, 20.866], [1.423, 2.568, 16.98], [0.307, 6.222, 21.157], [5.207, 9.685, 19.089], [6.713, 6.512, 17.376], [4.15, 7.977, 20.676], [4.181, 2.721, 22.625], [2.26, 0.616, 13.271], [2.941, 6.277, 18.144], [7.642, 10.466, 14.92], [6.146, 1.074, 14.009], [7.018, 7.584, 15.3], [1.206, 6.217, 17.416], [5.25, 4.5, 16.919], [2.078, 2.449, 14.062], [9.033, 7.989, 14.234], [2.483, 8.724, 15.426], [3.333, 10.346, 14.772], [5.142, 7.96, 16.897], [2.821, 2.535, 18.336], [3.999, 4.77, 12.558], [9.714, 5.914, 14.384], [4.106, 4.599, 18.638], [4.985, 7.478, 14.058]]}, "structure_after_r2SCAN": {"cell_angstrom": [10.5, 10.5, 28.0], "elements": "O Si O Si O O O Si Si Si Si O O O O O O O Si O O O O O O O O Si Si O O O Si Si Si Si O O O O O Si O Si Si O O Si O O O Si Si Si O O Si O O O O O O O O O O Si Si O O Si O O O O Hf O Hf O Hf O O O O O O O Hf O O O O Hf O Hf Hf Hf Hf Hf O O O O O O O O Hf Hf O O O O O O O O Hf Hf O O Hf O Hf O O Hf O Hf O Hf O O Hf O Hf O Hf Hf O Hf O O O O O Mg O Mg O Mg Pr O Mg O O Mg O Mg Pr", "tags": "11100011011101111000110011011101001011001111000111100000000100000100000112211211111112122112122122112222121111211122211212222222211211212212112211111111111111111", "positions_angstrom": [[6.189, 6.418, 12.142], [4.571, 3.76, 15.186], [6.501, 2.521, 9.762], [8.991, 2.382, 6.416], [5.299, 9.043, 7.316], [9.316, 6.219, 5.33], [2.005, 0.453, 10.61], [9.519, 1.478, 11.465], [4.609, 7.704, 7.898], [1.311, 3.702, 11.128], [5.422, 2.361, 10.965], [1.824, 7.077, 10.143], [9.418, 9.768, 7.678], [8.28, 4.826, 11.921], [7.022, 5.435, 9.761], [2.524, 3.486, 12.174], [3.924, 5.378, 9.824], [3.86, 3.095, 8.204], [1.38, 1.75, 6.775], [6.755, 5.609, 5.323], [0.111, 2.603, 11.06], [4.387, 7.815, 9.513], [10.026, 8.776, 5.329], [5.055, 3.831, 6.064], [5.639, 3.938, 11.568], [8.707, 1.077, 10.112], [8.08, 2.36, 7.77], [3.427, 6.858, 10.414], [9.664, 5.602, 11.536], [10.01, 7.205, 11.885], [10.437, 7.407, 7.528], [5.725, 1.267, 12.029], [5.292, 5.45, 5.996], [2.692, 6.386, 6.347], [2.894, 1.186, 9.482], [8.342, 5.941, 8.956], [3.57, 6.728, 11.988], [9.628, 5.634, 9.876], [0.071, 2.704, 6.689], [8.96, 0.892, 5.712], [1.858, 3.95, 9.635], [1.622, 10.454, 12.088], [0.588, 4.954, 11.817], [0.72, 7.932, 10.976], [9.948, 10.167, 6.18], [8.339, 5.241, 7.515], [8.464, 3.611, 5.497], [7.537, 1.532, 9.048], [8.562, 1.69, 12.746], [1.551, 8.84, 12.021], [5.526, 2.477, 14.828], [4.161, 2.634, 6.682], [5.199, 0.071, 7.83], [8.218, 5.172, 5.896], [0.951, 0.298, 6.177], [2.693, 2.35, 6.01], [10.4, 7.28, 5.897], [2.547, 5.174, 7.44], [3.906, 0.121, 8.809], [10.387, 8.772, 9.876], [8.208, 7.57, 8.797], [5.4, 6.366, 7.363], [3.919, 6.022, 5.313], [6.625, 0.3, 8.538], [1.715, 1.569, 8.339], [3.899, 2.151, 10.384], [4.995, 1.237, 6.704], [9.597, 8.398, 8.528], [3.162, 4.442, 8.768], [3.12, 7.67, 7.241], [1.366, 6.71, 5.496], [6.76, 5.193, 11.35], [8.121, 4.644, 16.307], [1.807, 9.429, 22.212], [1.808, 5.931, 22.216], [0.287, 7.51, 16.455], [6.586, 2.132, 16.754], [1.805, 2.429, 22.213], [6.58, 9.369, 16.051], [10.707, 9.537, 14.606], [4.002, 0.568, 18.063], [2.994, 3.242, 15.393], [5.452, 2.18, 18.454], [4.47, 4.978, 14.151], [8.222, 2.154, 15.251], [4.212, 4.182, 20.203], [0.187, 5.89, 18.573], [9.461, 4.187, 20.202], [2.957, 7.68, 21.788], [2.733, 9.218, 17.942], [10.466, 0.809, 16.478], [9.465, 7.679, 20.203], [5.536, 9.665, 14.276], [2.954, 0.68, 21.785], [6.732, 0.682, 20.399], [1.485, 9.311, 16.199], [0.371, 9.429, 20.683], [5.622, 5.931, 20.687], [4.065, 7.649, 18.116], [9.522, 7.596, 18.131], [9.458, 0.686, 20.2], [1.487, 4.182, 20.398], [9.498, 9.433, 22.151], [9.496, 2.434, 22.153], [0.239, 4.162, 16.515], [9.5, 5.931, 22.158], [10.269, 9.471, 18.488], [8.135, 2.615, 18.081], [9.622, 0.722, 14.435], [9.271, 4.276, 18.116], [6.736, 4.183, 20.397], [7.61, 0.308, 17.178], [0.164, 2.444, 18.503], [5.498, 6.077, 18.543], [4.208, 0.681, 20.203], [7.059, 5.931, 22.216], [4.249, 9.432, 22.16], [2.542, 0.644, 16.226], [9.414, 3.877, 14.93], [8.203, 0.682, 21.784], [5.215, 0.487, 16.432], [4.249, 5.929, 22.156], [8.208, 7.68, 21.787], [1.492, 7.681, 20.397], [2.954, 4.179, 21.787], [7.055, 2.433, 22.214], [6.739, 7.68, 20.399], [5.618, 2.432, 20.686], [7.058, 9.43, 22.213], [9.292, 0.837, 18.119], [10.505, 0.366, 12.268], [5.62, 9.43, 20.688], [0.381, 2.457, 14.475], [8.169, 5.978, 18.38], [0.369, 2.432, 20.684], [7.983, 8.06, 16.973], [8.206, 4.182, 21.786], [1.483, 0.68, 20.396], [1.489, 2.341, 16.749], [0.371, 5.932, 20.687], [5.286, 9.45, 18.592], [6.769, 6.176, 16.871], [4.214, 7.687, 20.206], [4.245, 2.431, 22.155], [2.52, 0.584, 13.259], [3.024, 5.996, 17.622], [8.03, 9.965, 14.598], [6.666, 0.983, 13.615], [7.029, 7.045, 14.944], [1.283, 5.857, 16.944], [5.332, 4.268, 16.571], [2.186, 2.466, 13.739], [9.217, 7.662, 14.435], [2.91, 8.654, 15.117], [3.812, 10.46, 14.756], [5.272, 7.736, 16.493], [2.898, 2.462, 18.073], [3.994, 4.814, 12.275], [9.702, 5.484, 13.953], [4.089, 4.287, 18.21], [4.916, 7.399, 13.89]]}, "notes_on_the_results": {"known_limit": "Where our DFT code holds a lanthanide's 4f shell in the core, it uses pslibrary's PAW files with an added f projector. That projector was set by agreement with VASP, so a repeat in VASP isn't wholly independent. "}, "run_times": ["melt and quench of 2 cells with the learned potential PET-MAD, 64 runs (161 atoms): 2,188 to 4,863 s each on 4 vCPUs (AMD EPYC, Intel Xeon).", "r²SCAN relaxation in our DFT code, 128 runs (161 atoms): 121 to 919 s each on 16 vCPUs (AMD EPYC, Intel Xeon).", "HSE06 single point in our DFT code, 4 runs (161 atoms): 596 to 662 s each on 16 vCPUs (AMD EPYC)."]}